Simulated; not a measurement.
{"formula": "Na3Am2(BO3)3", "space_group": "Amm2", "property": "electric field gradients and quadrupole couplings", "method": {"name": "r²SCAN", "program": "dft", "known_error": "In our tests on 74 crystals, none a known magnet or with a U, 83 quadrupole couplings lay typically 10% from the measured ones, but small ones can be far off, and in four salts with nearly degenerate d orbitals Fe's Mössbauer splittings were mostly 1.6 to 3 times too large."}, "notes": ["The gradients are for atoms at rest. Vzz is the tensor's principal value of largest size. A coupling is the size of eQVzz/h, for the isotope's tabulated quadrupole moment Q (Stone, IAEA, INDC(NDS)-0833, 2021). A site's number counts its element's sites in the structure's order.", "Spin–orbit coupling is left out, which can move the gradients at and beside Am. In our tests it moved some heavy elements' by next to nothing, and Bi's in Bi₂Se₃ by over half.", "The gradients are those of the magnetic state, whose order, uneven filling of the orbitals or slight distortion can give a site a gradient or an asymmetry that the structure's symmetry forbids. Where it makes a site's atoms differ, the largest is given. An NQR line leaves out the hyperfine field of that order, which would split it.", "The remaining notes are on the crystal's structure and ground state.", "Nearly all the compounds of Am from which the hull is built are copies of like elements' compounds, so a missing competing phase is likelier than usual.", "A partly filled 5f shell has several states in r²SCAN, and a calculation can end in one that is up to 0.1 eV per atom above the lowest, with another gap and another ranking of the magnetic orders. In our tests against measurement, r²SCAN bound trivalent americium too weakly, by about 0.8 eV for each Am atom, and tetravalent by 0.4. So it can make americium divalent where it really isn't.", "The ground state's moments on americium are the spins alone, without the orbital moments that spin–orbit coupling brings. In trivalent americium, the usual kind, the orbital moment cancels the spin, so americium may really have no moment.", "r²SCAN puts the filled 5f levels of americium too high and the empty ones too low, so the real gap may be much wider than r²SCAN's, as it was by 1.5 to 2 eV in our tests of three dioxides.", "The ground state's two gaps alone don't show whether spin–orbit coupling has inverted the bands.", "With spin–orbit coupling a gap in r²SCAN is usually too narrow, unless the bands are inverted, so it needn't be nearer the real one than the gap without.", "r²SCAN can choose the wrong magnetic order, or give one to a crystal that really has none."], "caution": "Some of these results are doubtful; see the notes after them.", "structure": {"cell": {"a": 5.081, "b": 11.242, "c": 7.08}, "sites": [["Na", "2a", 0, 0, 0], ["Na", "2a", 0, 0, 0.4215], ["Na", "2b", 0.5, 0, 0.6747], ["Am", "4e", 0.5, 0.2147, 0.3065], ["B", "2b", 0.5, 0, 0.0855], ["B", "4d", 0, 0.2186, 0.6288], ["O", "2b", 0.5, 0, 0.2811], ["O", "4d", 0, 0.1708, 0.2107], ["O", "4e", 0.5, 0.1052, 0.9887], ["O", "8f", 0.2361, 0.1614, 0.595]], "relaxed_in": "r²SCAN", "starting_structure": "a guess, made by putting other elements into another crystal's structure, with its cell estimated from like compounds, by learned potentials and a fit to DFT's volumes"}, "values": {"sites": {"Na1": {"Vzz_1e21_V_per_m2": -1.19, "asymmetry": 0.3, "isotope": "23Na", "quadrupole_coupling_size_MHz": 3.0, "highest_NQR_line_MHz": 1.52}, "Na2": {"Vzz_1e21_V_per_m2": -1.22, "asymmetry": 0.07, "isotope": "23Na", "quadrupole_coupling_size_MHz": 3.08, "highest_NQR_line_MHz": 1.54}, "Na3": {"Vzz_1e21_V_per_m2": -1.38, "asymmetry": 0.38, "isotope": "23Na", "quadrupole_coupling_size_MHz": 3.47, "highest_NQR_line_MHz": 1.78}, "Am": {"Vzz_1e21_V_per_m2": null}, "B1": {"Vzz_1e21_V_per_m2": 2.55, "asymmetry": 0.02, "Vzz_axis": "along a", "isotope": "11B", "quadrupole_coupling_size_MHz": 2.5, "highest_NQR_line_MHz": 1.25}, "B2": {"Vzz_1e21_V_per_m2": 2.68, "asymmetry": 0.09, "Vzz_axis": "at 88° to its shortest bond (to O)", "isotope": "11B", "quadrupole_coupling_size_MHz": 2.63, "highest_NQR_line_MHz": 1.32}, "O1": {"Vzz_1e21_V_per_m2": -4.73, "asymmetry": 0.86, "isotope": "17O", "quadrupole_coupling_size_MHz": 2.93, "highest_NQR_line_MHz": 0.793}, "O2": {"Vzz_1e21_V_per_m2": -4.11, "asymmetry": 0.87, "isotope": "17O", "quadrupole_coupling_size_MHz": 2.54, "highest_NQR_line_MHz": 0.687}, "O3": {"Vzz_1e21_V_per_m2": -5.46, "asymmetry": 0.66, "isotope": "17O", "quadrupole_coupling_size_MHz": 3.38, "highest_NQR_line_MHz": 0.946}, "O4": {"Vzz_1e21_V_per_m2": -4.42, "asymmetry": 0.85, "isotope": "17O", "quadrupole_coupling_size_MHz": 2.73, "highest_NQR_line_MHz": 0.741}}}, "ground_state": {"method": "r²SCAN", "program": "dft", "energy_above_hull_meV_per_atom": 14, "magnetic_order": "antiferromagnetic"}, "notes_on_the_results": {"notes": ["In 10²¹ V/m², Vzz comes out as +37.7 (asymmetry 0.93) at Am. That isn't given as a value, since the f shell may be partly filled, and this calculation can't be relied on for which of its orbitals are filled.", "By Löwdin's projections, B1's p orbital along the axis of Vzz holds 0.61 electrons, and the two across it 0.66 each on average; B2's p orbital along the axis of Vzz holds 0.56 electrons, and the two across it 0.65 each on average. These counts move charge from anions to cations, so they compare only between sites with like neighbours, and to about 0.03 electron. In our tests an imbalance of under 0.2 electron followed the gradient poorly.", "Where the asymmetry is near 1, Vzz's sign and axis say little."]}, "run_times": {"this_property": ["r²SCAN single point with electric field gradients (17 atoms, 192 k-points, spin-polarised): 63 s on 16 vCPUs (Intel Xeon).", "r²SCAN single point (17 atoms, 192 k-points, spin-polarised): 77 s on 16 vCPUs (Intel Xeon).", "Together these used 37 vCPU-minutes."]}}